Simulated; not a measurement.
{"formula": "Sr5Al9", "space_group": "R-3m", "property": "optical response and colour of a metal", "method": {"name": "r²SCAN", "program": "dft", "known_error": "In our tests on 21 metals, its reflectance near 633 nm missed the measured one by 4 percentage points in the median, but by 19 to 28 in copper, TiN and AuAl₂, and in an earlier test by 38 in VN."}, "notes": ["The spectrum is that of independent particles, without local fields or spin–orbit coupling. The free electrons' damping isn't calculated, but taken as 0.1 eV. The transitions between bands are smeared by 0.1 eV, and their lifetimes, which would smooth peaks and dips, are left out.", "A reflectance is a flat surface's at normal incidence, and the colour is that of its mirror reflection in daylight. They and ε are means over polarisations. The film is free-standing and has that mean ε, and the sunlight is AM1.5G. The sphere is far smaller than the wavelength, and a value for a range is a mean over photon energy. The dip is the lowest clear local minimum from 390 to 750 nm, and its place is only rough.", "The lowest plasmon is taken as the first energy at which ε₁ rises through zero with an ε₂ under 2, or under 5 if that zero is sharp. The strongest peak of energy loss can lie far higher. Over 8 eV ε₁ often grazes zero, so the plasmon can be many eV wide, and another zero could have counted. Its energy hasn't been tested against measurement."], "values": {"unscreened_plasma_energy_of_free_electrons_eV": 3.16, "least_unscreened_plasma_energy_over_polarisations_eV": 1.51, "polarisation_of_plasmon_and_onset": "across c", "lowest_plasmon_eV": 12.04, "interband_onset_eV": null, "reflectance_percent": {"450 nm": 58, "550 nm": 56, "633 nm": 53, "650 nm": 53}, "permittivity_at_633_nm": {"ε1": 1.4, "ε2": 21}, "dip_in_reflectance": {"wavelength_nm": 650, "reflectance_percent": 53}, "interband_ε2": {"0.5 eV": 36, "0.75 eV": 42, "1 eV": 39, "1.25 eV": 30, "1.5 eV": 21, "2 eV": 21, "3 eV": 14, "5 eV": 4.6}, "colour_CIELAB": {"L*": 79, "a*": -1, "b*": -3, "C*": 3}, "sunlight_absorbed_by_an_opaque_piece_percent": 41, "daylight_through_a_10_nm_film_percent": 21, "width_of_hyperbolic_range_eV": 0.08, "absorption_of_a_small_sphere_in_water_um2_per_um3": {"400 to 700 nm": 15, "700 to 1350 nm": 5.7}, "mean_interband_ε2_from_800_to_2500_nm": 34}, "structure": {"cell": {"a": 5.861, "c": 35.613}, "sites": [["Sr", "3a", 0, 0, 0], ["Sr", "6c", 0, 0, 0.1832], ["Sr", "6c", 0, 0, 0.283], ["Al", "3b", 0, 0, 0.5], ["Al", "6c", 0, 0, 0.3764], ["Al", "18h", 0.1631, 0.8369, 0.1011]], "relaxed_in": "r²SCAN", "starting_structure": "a measured one from the Crystallography Open Database"}, "ground_state": {"method": "r²SCAN", "program": "dft", "energy_above_hull_meV_per_atom": 0, "magnetic_order": "none"}, "notes_on_the_results": {"notes": ["The free electrons' plasma energy is 3.16 eV (3.7 across c and 1.5 along c). The plasmon is given for light polarised across c, where the crystal conducts best. That polarisation's ε₁ first rises through zero at 1.50 eV, but with an ε₂ of 20 that is too damped to count as a plasmon. The lowest zero that is sharp, or has little loss, is the plasmon at 12.04 eV.", "For light polarised across c, the ε₂ of the transitions between bands is already over 1 at 0.3 eV, the lowest energy that is looked at, so no onset is given. A clear window, in which it stays under 1 just above the plasmon, is looked for only where the plasmon lies under 5 eV.", "At 633 nm, depending on the polarisation, it reflects 54% across c and 52% along c, a contrast of 2 points.", "The absorption of a small sphere of it in water has no strong, clear peak between 0.5 and 5 eV, but rises to 102 μm² per μm³ by 5 eV. The sphere's plasmon needs ε₁ near −3.5 and a small ε₂.", "From 0.37 eV to 0.45 eV the crystal is hyperbolic: ε₁ is negative for one polarisation and positive for another, and in both larger in size than ε₂. The loss matters least at 0.40 eV, where ε is −80 + 78i across c and 38 + 29i along c. Its lower end is set by the negative ε₁, where ε is −98 + 98i across c. Its upper end is set by the negative ε₁, where ε is −58 + 59i across c."]}, "run_times": {"this_property": ["r²SCAN single point with independent-particle optics (14 atoms, 242 k-points, 123 empty bands): 56 min on 4 vCPUs (AMD EPYC)."]}}